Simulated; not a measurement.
{"formula": "InPa2Se6", "space_group": "C2/m", "property": "relaxed structure and formation energy", "method": {"name": "r²SCAN+rVV10", "program": "dft", "known_error": "On compounds of Pa to Cm in our tests, with or without rVV10, it missed over 50 measured formation enthalpies by 0.07 to 0.08 eV per atom and 147 volumes by 2.2% on average. Its competing phases and elements may have used any of our builds. Put on one zero, their energies agreed within 0.13 meV per atom in nine of ten, but about one magnetic run in fifty ended in another state."}, "notes": ["The values with spin–orbit coupling rest on a further run, with no atom moved and the spins started along c. All the others leave it out. With Pa to Cm we haven't tested the coupling's effect on the formation energy against measurement, and it can differ much between functionals and between programs.", "The hull is built from a list of measured and predicted phases of these elements, in the same method. Most of those were relaxed by a learned potential and then loosely by DFT, which in a few left the potential's cell as it was.", "In our tests the cohesive energies of Th to Cm missed by up to 1 eV per atom.", "The states at the Fermi level are averaged over about 0.1 eV.", "A label such as Se1 counts that element's sites, in the structure's order.", "The formation energy is relative to fcc In, tetragonal Pa and trigonal Se.", "Our list of phases has no other structure of this formula, so none was compared.", "Few compounds of Pa have been made, so a missing competing phase is likelier than usual.", "A partly filled 5f shell has several states in r²SCAN, and a calculation can end in one that is up to 0.1 eV per atom above the lowest, with another gap and another ranking of the magnetic orders.", "The moments on protactinium are the spins alone, without the orbital moment, which opposes the spin and is usually as large or larger. The real moments on protactinium, and their order, may be quite different, or they may vanish.", "Protactinium has no stable isotope, so this crystal is radioactive.", "r²SCAN+rVV10 can give a metal moments that are too large, or that the real one lacks, and can choose the wrong order."], "caution": "Some of these results are doubtful; see the notes after them.", "structure": {"cell": {"a": 12.789, "b": 3.973, "c": 8.909, "beta": 91.1}, "sites": [["In", "2a", 0, 0, 0], ["Pa", "4i", 0.2593, 0, 0.272], ["Se", "4i", 0.0783, 0, 0.7309], ["Se", "4i", 0.345, 0, 0.9442], ["Se", "4i", 0.3536, 0, 0.5705]], "relaxed_in": "r²SCAN+rVV10", "before_relaxation": {"source": "a calculated one from the Alexandria database", "space_group": "C2/m", "cell": {"a": 13.493, "b": 3.995, "c": 8.862, "beta": 94.11}, "sites": [["In", "2a", 0, 0, 0], ["Pa", "4i", 0.2622, 0, 0.2686], ["Se", "4i", 0.0894, 0, 0.7234], ["Se", "4i", 0.339, 0, 0.9501], ["Se", "4i", 0.347, 0, 0.5823]]}}, "values": {"formation_energy_eV_per_atom": -1.308, "energy_above_hull_meV_per_atom": 7, "cohesive_energy_eV_per_atom": 4.93, "band_gap_eV": 0.0, "states_at_fermi_level_per_eV_per_atom": 0.29, "unenhanced_sommerfeld_coefficient_mJ_per_K2_per_mol_of_atoms": 0.67, "density_g_per_cm3": 7.71, "volume_Å3_per_atom": 25.15, "magnetic_order": "antiferromagnetic", "kind_of_order_is_decided_in_this_method": false, "net_moment_μB_per_formula_unit": 0.0, "formation_energy_with_spin_orbit_eV_per_atom": -1.319, "band_gap_with_spin_orbit_eV": 0.0, "states_at_fermi_level_with_spin_orbit_per_eV_per_atom": 0.41, "dimensions_of_bonding": 3, "is_polar": false, "nearest_neighbours_Å": {"In–Se": 2.62, "Pa–Se": 2.84}, "neighbours": {"In": "6 Se (2 at 2.62 and 4 at 2.84 Å) [InSe₆ octahedron, angles 83 to 97°]", "Pa": "8 Se at 2.84 to 3.14 Å", "Se1": "1 In at 2.62 Å and 2 Pa at 2.87 Å", "Se2": "2 In at 2.84 Å and 3 Pa (2 at 3.06 and 1 at 3.14 Å)", "Se3": "3 Pa (2 at 2.84 and 1 at 2.90 Å)"}, "shortest_distances_of_other_pairs_Å": {"In–In": 3.97, "Pa–Pa": 3.97}, "lowest_mixture_of_other_formulas": [{"formula": "Pa2Se5", "space_group": "C2/c", "share_of_atoms": 0.389, "formation_energy_eV_per_atom": -1.496, "structure_is_from": "Alexandria"}, {"formula": "PaSe2", "space_group": "Pnma", "share_of_atoms": 0.333, "formation_energy_eV_per_atom": -1.637, "structure_is_by_analogy": true}, {"formula": "In2Se3", "space_group": "I4_1/amd", "share_of_atoms": 0.278, "formation_energy_eV_per_atom": -0.674, "structure_is_by_analogy": true}], "energy_above_that_mixture_meV_per_atom": 7}, "notes_on_the_results": {"notes": ["DFT reaches this structure both by itself and after a learned potential has taken the relaxation's first steps. No distortion of lower symmetry was looked for, except any that an order of spins or orbitals brings, so the crystal may be unstable against one.", "Through its 6 Se, In shares edges with 2 In and 6 Pa, and corners with 4 Pa. Through its 8 Se, Pa shares faces with 2 Pa, edges with 3 In and 4 Pa, and corners with 2 In.", "The relaxed crystal is itself among the listed phases, one from Alexandria.", "The magnetic order is undecided, since the lowest states are too close to rank with confidence.", "It has no gap, as the valence and conduction bands overlap, by at least 0.59 eV. r²SCAN puts the filled 5f levels of protactinium too high and the empty ones too low, which can close a gap.", "With spin–orbit coupling it has no gap, as the valence and conduction bands overlap by at least 0.40 eV. Without it there is none, as they overlap by at least 0.59 eV. The two overlaps come from different k-points, so a change in them needn't all be the coupling's."]}, "run_times": {"relaxation_and_ground_state": ["The learned potential PET-MAD, first guess at the structure, which DFT may not use (9 atoms): 13 s on 4 vCPUs (AMD EPYC).", "r²SCAN+rVV10 single point, 7 runs (9 atoms): from 18 s (162 k-points, light settings) to 37 s (48 k-points, spin-polarised) on 4 vCPUs (Intel Xeon), summing to 2.8 min.", "r²SCAN+rVV10 single point, 33 runs: from 9 s (9 atoms, 144 k-points, spin-polarised, light settings) to 4.8 min (36 atoms, 160 k-points, spin-polarised) on 16 vCPUs, summing to 19 min.", "r²SCAN+rVV10 relaxation, 7 runs: from 8 s (9 atoms, 60 k-points, 5 steps) to 2.3 min (36 atoms, 24 k-points, spin-polarised, 6 steps) on 16 vCPUs (Intel Xeon), summing to 6.7 min.", "r²SCAN+rVV10 single point with band energies, 2 runs (18 atoms, 320 k-points, spin-polarised): 74 s (bands at 27 k-points) and 2.2 min (bands at 152 k-points) on 16 vCPUs (Intel Xeon).", "r²SCAN+rVV10 single point with density of states (18 atoms, 54 k-points, 432-point k-mesh for the density of states, spin-polarised): 63 s on 16 vCPUs (Intel Xeon).", "r²SCAN+rVV10+SOC single point with density of states (18 atoms, 54 k-points, 432-point k-mesh for the density of states): 2.7 min on 16 vCPUs (Intel Xeon).", "r²SCAN+rVV10+SOC single point with band energies (18 atoms, 54 k-points, bands at 13 k-points): 93 s on 16 vCPUs (Intel Xeon).", "Together these used 9.4 vCPU-hours."]}}